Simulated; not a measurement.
{"formula": "ScPd9In2", "space_group": "P4/mmm", "property": "optical response and colour of a metal", "method": {"name": "r²SCAN", "program": "dft", "known_error": "In our tests on 21 metals, its reflectance near 633 nm missed the measured one by 4 percentage points in the median, but by 19 to 28 in copper, TiN and AuAl₂, and in an earlier test by 38 in VN."}, "notes": ["The spectrum is that of independent particles, without local fields or spin–orbit coupling. The free electrons' damping isn't calculated, but taken as 0.1 eV. The transitions between bands are smeared by 0.1 eV, and their lifetimes, which would smooth peaks and dips, are left out.", "A reflectance is a flat surface's at normal incidence, and the colour is that of its mirror reflection in daylight. They and ε are means over polarisations. The film is free-standing and has that mean ε, and the sunlight is AM1.5G. The sphere is far smaller than the wavelength, and a value for a range is a mean over photon energy.", "The lowest plasmon is taken as the first energy at which ε₁ rises through zero with an ε₂ under 2, or under 5 if that zero is sharp."], "structure": {"cell": {"a": 3.983, "c": 12.022}, "sites": [["Sc", "1a", 0, 0, 0], ["Pd", "1c", 0.5, 0.5, 0], ["Pd", "2e", 0, 0.5, 0.5], ["Pd", "2h", 0.5, 0.5, 0.3308], ["Pd", "4i", 0, 0.5, 0.1645], ["In", "2g", 0, 0, 0.334]], "relaxed_in": "r²SCAN", "starting_structure": "a calculated one from the Alexandria database"}, "values": {"unscreened_plasma_energy_of_free_electrons_eV": 4.29, "least_unscreened_plasma_energy_over_polarisations_eV": 3.48, "polarisation_of_plasmon_and_onset": "across c", "lowest_plasmon_eV": null, "interband_onset_eV": null, "reflectance_percent": {"450 nm": 63, "550 nm": 64, "633 nm": 56, "650 nm": 56}, "permittivity_at_633_nm": {"ε1": 4.6, "ε2": 28}, "interband_ε2": {"0.5 eV": 67, "0.75 eV": 45, "1 eV": 30, "1.25 eV": 21, "1.5 eV": 24, "2 eV": 29, "3 eV": 11, "5 eV": 5.8}, "colour_CIELAB": {"L*": 83, "a*": -5, "b*": 0, "C*": 5}, "sunlight_absorbed_by_an_opaque_piece_percent": 39, "daylight_through_a_10_nm_film_percent": 15, "width_of_hyperbolic_range_eV": 0.0, "absorption_of_a_small_sphere_in_water_um2_per_um3": {"400 to 700 nm": 14, "700 to 1350 nm": 5.3}, "mean_interband_ε2_from_800_to_2500_nm": 35}, "ground_state": {"method": "r²SCAN", "program": "dft", "energy_above_hull_meV_per_atom": 13, "magnetic_order": "none"}, "notes_on_the_results": {"notes": ["The free electrons' plasma energy is 4.29 eV (4.6 across c and 3.5 along c). The plasmon is given for light polarised across c, where the crystal conducts best. That polarisation's ε₁ first rises through zero at 1.22 eV, but with an ε₂ of 22 that is too damped to count as a plasmon. That polarisation has no plasmon up to 24 eV.", "Up to 8 eV, the mean ε₂ of the transitions between bands has a local peak of 31 at 2.1 eV. For light polarised across c, the ε₂ of the transitions between bands is already over 1 at 0.3 eV, the lowest energy that is looked at, so no onset is given.", "At 633 nm, depending on the polarisation, it reflects 55% across c and 59% along c, a contrast of 4 points.", "The absorption of a small sphere of it in water has no strong, clear peak between 0.5 and 5 eV, but rises to 89 μm² per μm³ by 5 eV. The sphere's plasmon needs ε₁ near −3.5 and a small ε₂.", "From 1.23 eV to 1.32 eV, ε₁ is negative for one polarisation and positive for another. But to count as hyperbolic it has to be larger in size than ε₂ in both, and no such range is 0.05 eV wide. Within that stretch it comes nearest at 1.28 eV, where ε is 2.4 + 23i across c and −2.0 + 22i along c."]}, "run_times": {"this_property": ["r²SCAN single point with independent-particle optics (12 atoms, 324 k-points, 162-point k-mesh for the optics, 209 bands, k·p interpolation between the k-points): 2.0 min on 4 vCPUs (AMD EPYC)."]}}